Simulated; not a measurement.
{"formula": "Ti3VC2", "space_group": "Imma", "property": "magnetic ground state among collinear orders", "method": {"name": "r²SCAN", "program": "dft", "known_error": "On metals of V to Ni other than oxides and halides in our tests, it told rightly whether a magnet has a net moment or is an antiferromagnet in 82 of 96, made strong magnets' net moments 14% too large on average, and gave moments to 13 of 22 that have no magnetic order. Its competing phases and elements may have used any of our builds. Put on one zero, their energies agreed within 0.13 meV per atom in nine of ten, but about one magnetic run in fifty ended in another state."}, "notes": ["The moments are spins alone, and a site's is that within a sphere whose radius is about 0.4 of its atom's shortest bond.", "A label such as Ti1 counts that element's sites, in the structure's order.", "Plain r²SCAN's moments in the antiferromagnetic metals that we tested were about right where the measured ones are large, but 1 to 2 μB too high where those are about 2 μB or less. Plain r²SCAN also gives moments, small or large, to many metals that have no magnetic order."], "caution": "Some of these results are doubtful; see the notes after them.", "values": {"magnetic_order": "antiferromagnetic", "kind_of_order_is_decided_in_this_method": true, "net_moment_μB_per_formula_unit": 0.0, "site_moments_μB": {"Ti1": [0.08, -0.08], "V": [0.47, -0.47]}, "list_of_orders": [{"order": "the ground state's order (spins opposed in all of the V–V pairs at 3.65 Å)", "energy_meV_per_magnetic_atom": -7.0}, {"order": "no moments", "energy_meV_per_magnetic_atom": 0}]}, "structure": {"cell": {"a": 6.159, "b": 7.133, "c": 6.87}, "sites": [["Ti", "4e", 0, 0.25, 0.0434], ["Ti", "8g", 0.25, 0.5468, 0.25], ["V", "4e", 0, 0.25, 0.4451], ["C", "4c", 0.25, 0.25, 0.25], ["C", "4e", 0, 0.25, 0.7387]], "relaxed_in": "r²SCAN", "starting_structure": "a calculated one from the Alexandria database"}, "ground_state": {"method": "r²SCAN", "program": "dft", "energy_above_hull_meV_per_atom": 66}, "notes_on_the_results": {"notes": ["By their coarse meshes of k-points, the list's energies can be several meV off.", "Spins are opposed in all of the V–V pairs at 3.65 Å and in all at 4.08 Å. The spins form alternating (110) layers, 2.3 Å apart. Only some starts reach its moments, and DFT often gives such a metal moments that the real one lacks, so this one's may not be real.", "This is the lowest state found from 12 collinear starts. The list's distances and energies, per V, are from rougher runs with fewer k-points, on the structure relaxed from parallel spins. With the two compared states relaxed and with the full k-points, this state lies 6.6 meV per V below the state without moments."]}}